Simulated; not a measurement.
{"formula": "C24H26N2O14Zn2", "space_group": "P-1", "property": "band gap", "method": {"name": "HSE06, without phonons or spin–orbit coupling, but for the values that name the coupling", "program": "dft", "known_error": "In our tests on 150 semiconductors to which it gave 1 to 4 eV, HSE06 missed the measured gap by 0.3 eV on average, and was up to about 1 eV too narrow in ionic ones."}, "notes": ["Coordinates of k are in the reciprocal axes of the conventional cell."], "values": {"band_gap_eV": 2.42, "gap_type": "indirect", "valence_top_at": "zone-boundary point k = (0.5, 0, −0.5)", "conduction_bottom_at": "zone-boundary point k = (0, 0.5, −0.5)", "least_direct_gap_eV": 2.46, "least_direct_gap_at": "zone-boundary point k = (0.5, 0.5, −0.5)", "band_gap_with_spin_orbit_eV": 2.42}, "structure": {"cell": {"a": 7.607, "b": 8.282, "c": 10.552, "alpha": 107.93, "beta": 95.73, "gamma": 92.64}, "sites": [["N", "2i", 0.0819, 0.0972, 0.281], ["H", "2i", 0.0599, 1.0087, 0.604], ["H", "2i", 0.1171, 0.7355, 0.4438], ["H", "2i", 0.1209, 0.3817, 0.8656], ["H", "2i", 0.1587, 0.5115, 0.3183], ["H", "2i", 0.1935, 0.2114, 0.8783], ["H", "2i", 0.212, 0.2282, 0.1747], ["H", "2i", 0.2461, 0.7833, 0.7548], ["H", "2i", 0.2979, 0.0339, 0.9716], ["H", "2i", 0.3009, 0.2399, 0.6538], ["H", "2i", 0.3789, 0.1013, 0.5125], ["H", "2i", 0.4201, 0.1033, 0.8852], ["H", "2i", 0.4363, 0.7917, 0.6246], ["H", "2i", 0.4509, 0.7811, 0.8498], ["Zn", "2i", 0.1364, 0.8558, 0.1774], ["C", "2i", 0.0096, 0.8894, 0.6143], ["C", "2i", 0.017, 0.4163, 0.4538], ["C", "2i", 0.0424, 0.7352, 0.5258], ["C", "2i", 0.1073, 0.4014, 0.342], ["C", "2i", 0.1388, 0.2416, 0.26], ["C", "2i", 0.2264, 0.7119, 0.9299], ["C", "2i", 0.3206, 0.7118, 0.8107], ["C", "2i", 0.4154, 0.2172, 0.5977], ["C", "2i", 0.4209, 0.5277, 0.6175], ["C", "2i", 0.4402, 0.8293, 0.3123], ["C", "2i", 0.4611, 0.6627, 0.5697], ["C", "2i", 0.4605, 0.3631, 0.5479], ["O", "2i", 0.1003, 0.2562, 0.8264], ["O", "2i", 0.1749, 0.5831, 0.9547], ["O", "2i", 0.2075, 0.8638, 0.0067], ["O", "2i", 0.2833, 0.7575, 0.2954], ["O", "2i", 0.343, 0.1387, 0.9562], ["O", "2i", 0.3385, 0.5441, 0.73], ["O", "2i", 0.4779, 0.9411, 0.2603]], "relaxed_in": "r²SCAN+rVV10", "starting_structure": "a measured one from the Crystallography Open Database"}, "ground_state": {"method": "r²SCAN+rVV10", "program": "dft", "energy_above_hull_meV_per_atom": 169, "band_gap_eV": 1.63, "magnetic_order": "none"}, "notes_on_the_results": {"notes": ["Spin–orbit coupling doesn't change the gap in r²SCAN on this structure, and so is taken not to change HSE06's."]}, "run_times": {"this_property": ["HSE06 single point with band energies (68 atoms, 18 k-points, bands at 6 k-points): 36 s on 32 vCPUs (AMD EPYC).", "r²SCAN single point, 2 runs (68 atoms): 10 s (18 k-points) and 26 s (72 k-points) on 16 vCPUs (AMD EPYC).", "r²SCAN single point with band energies, 2 runs (68 atoms, 18 k-points): 15 s (bands at 36 k-points) and 28 s (bands at 80 k-points) on 16 vCPUs (AMD EPYC).", "r²SCAN+SOC single point with band energies (68 atoms, 18 k-points, with a search for the band edges over many further k-points): 34 s on 16 vCPUs (AMD EPYC).", "Together these used 49 vCPU-minutes.", "Of these, the runs added for a study of the band edges with spin–orbit coupling (methods run: r²SCAN, r²SCAN+SOC) used 30 vCPU-minutes.", "A calculation may also rest on runs that weren't added for it."]}}